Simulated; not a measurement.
{"what": "Modifying a surface, as before an etch: added Br, on bare Ge(100), with buckled dimers (p(2×2))", "coverage": "16 Br atoms in the cell, which is 12.5 per nm², or 2 for each (1×1) cell of the unreconstructed face", "series": "The coverage changes, through 2, 4, 6, 8, 10, 12 and 16 in the cell.", "method": "Plane-wave PAW DFT in our DFT code, with a smooth cutoff centred on 570 eV, a Γ-centred 3×3 mesh, a dipole correction, and Gaussian smearing of 0.02 eV, extrapolated to zero. Slabs and gases were relaxed in r²SCAN+rVV10. RPBE, rev-vdW-DF2 and HSE06 are single points on the r²SCAN+rVV10 structures and lattice, and of those only rev-vdW-DF2 has dispersion. The cell keeps the untreated lattice, so a modified layer can be strained. Energies have no zero-point, thermal or spin–orbit terms, and none is a barrier. Each slab's energy had a search for lower electronic states, spin-polarised ones included (a lighter one in HSE06). Each gas is the lowest of a few shapes, in each functional's own lowest spin, which needn't be the measured ground state.", "starting_surface": "Ge₅₆H₁₆, over 128.0 Å². The slab was cut from the bulk crystal, with 7 atomic layers and an H-capped back. The lowest 2 layers and their H are held. The p(2×2) buckling stands in for the real face's closely related c(4×2).", "search": "Basin hopping with short anneals, on the learned potentials PET-MAD-XS and PET-MAD-S (1.6), which have no spin, tried 16,674 structures, with the added atoms on the surface, in its bonds and beneath it. From the lowest, 400 more were tried on another learned potential. The lowest structures on like materials and with other added elements were also tried here, first on a learned potential. The surface's own atoms could move, but none was added or lost. A structure didn't count if a molecule had come off, if two like added atoms had bonded, if one lay among the held atoms, or if it stood over 6 Å above the starting top. DFT calculated 20 of them and relaxed 7, with PET-MAD-S choosing the optimiser's steps. The lowest in this cell needn't be the real surface's form, nor one that it can reach.", "known_errors": "This kind's check against measurements passed for structures, and missed for energies and levels. In r²SCAN+rVV10, 25 bond lengths of adatoms on metals, Si and Ge were off by a mean 1.3% (0.03 Å), and the commonest site was right in all 30 layers, though for I on Ni(100) the lowest structure was a rebuilt one, and not the measured overlayer. It overbound H, O, Cl and I on metals by a mean 12% of the bond to the free atom (0.41 eV in 14 cases, against a mark of 8%), and by 28% in the four with a halogen. On those 14, rev-vdW-DF2 erred by 12% and RPBE by 5%. They take the lowest calculated coverage, which can be below the measured one. In r²SCAN+rVV10, eight changes of a work function, ionisation energy or electron affinity were off by a mean 38% (0.51 eV, against a mark of 25%), and 11 of 12 measured signs were right. The largest error was 87% (2.6 eV), for O on diamond, where the search found a rebuilt layer that the real surface needn't have. No binding energy was checked on a semiconductor. Against nine measured enthalpies of reactions among main-group gases, the bare electronic energies were off by a mean 2% (0.16 eV) in r²SCAN+rVV10, 8% in RPBE, 5% in rev-vdW-DF2 and 2% in HSE06. Against four of tungsten's fluorides, which also lack spin–orbit coupling, r²SCAN+rVV10 overbound by a mean 7% (0.9 eV). Removal energies haven't been checked against measurements, and aren't etch rates. They can jump by several eV between coverages, with how well the hole heals. Of about 1,600 whose remaining atoms another calculation also reached, a fifth were over 10% lower with the rest in its lowest known form. RPBE's removal energies can be far below the others'. In one test each on Si, TiN and HfO₂, relaxing the slabs in RPBE at its own volume raised them by 1, 5 and 19% (up to 0.65 eV), which closed under a fifth of that difference. A second search, twice as hard and from another seed, ended over 0.05 eV a cell above or below the first in 3 of 78 plain overlayers, and in 33 of 76 rebuilt layers. Those 33 differed by a median 3% of the mean reaction energy (0.04 eV), and four by over 10%. On the same structures and one k-point, VASP differed from our DFT code by a mean 0.7% in both 173 reaction energies (0.01 eV) and 100 removal energies (0.03 eV). Lower structures can still have been missed. A rebuilt layer's shift of levels depends on the structure that its search ended in, which all the methods share. In 76 such layers a second search moved it by a mean 22% (0.24 eV) in r²SCAN+rVV10, and by up to 2 eV, with a change of sign. It moved 78 plain overlayers' shifts by a mean 4%, and seven of those by 0.05 to 0.5 eV.", "lowest_structure_in_r²SCAN+rVV10": "Back bonds broken in the cell: 8. Added atoms that lie beneath a neighbour: 0. Atoms other than H, N, O, S and halogens that lie over 1.2 Å from the starting places that they best match: 4 Ge (up to 3.7 Å; 4 lifted by over 1.5 Å, and at most 3.0). New bonds among the surface's own atoms: 4 Ge–Ge.", "reaction_energies_eV (negative is downhill)": [{"reaction": "1/2 Br₂(g) → Br(surface)", "mean_from_the_starting_surface": {"r²SCAN+rVV10": -1.49, "RPBE": -0.95, "rev-vdW-DF2": -1.32, "HSE06": -1.23}, "methods_on_its_sign": "they agree", "mean_from_12_to_16_in_the_cell": {"r²SCAN+rVV10": -1.16, "RPBE": -0.59, "rev-vdW-DF2": -1.06, "HSE06": -0.86}}, {"reaction": "Br(g) → Br(surface)", "mean_from_the_starting_surface": {"r²SCAN+rVV10": -2.66, "RPBE": -2.06, "rev-vdW-DF2": -2.56, "HSE06": -2.37}, "methods_on_its_sign": "they agree"}, {"reaction": "HBr(g) → Br(surface) + 1/2 H₂(g)", "mean_from_the_starting_surface": {"r²SCAN+rVV10": -0.97, "RPBE": -0.47, "rev-vdW-DF2": -0.87, "HSE06": -0.69}, "methods_on_its_sign": "they agree"}], "taking_off_an_atom": {"about": "The energy to take one atom of the surface into the gas, alone or with ligands from within 5 Å. PET-MAD-S ranked up to 12 unlike atoms that have enough within that reach, mostly with only their own and the nearest others, and DFT relaxed what the easiest of those left behind. That had no further search, so each value is an upper bound on its reaction's energy in this cell. A lone atom was taken from a modified site. Bonds and moves are net changes, since a like atom can drop into the hole. Only these products were tried.", "from_this_surface": [{"leaves_as": "GeBr₂(g)", "its_unpaired_electrons_in_r²SCAN+rVV10": 0, "energy_eV": {"r²SCAN+rVV10": 1.95, "RPBE": 0.36, "rev-vdW-DF2": 1.46, "HSE06": 1.25}, "methods_on_the_sign": "they agree", "bonds_cut": {"Ge–Ge": 2}, "net_bonds_gained_by_the_rest": {"Ge–Ge": 1}, "its_ligands": "It had 2 of its 2 ligands already.", "atoms_tried": 7, "largest_move_of_the_rest_Å": 1.85}, {"leaves_as": "GeBr₄(g)", "its_unpaired_electrons_in_r²SCAN+rVV10": 0, "energy_eV": {"r²SCAN+rVV10": 2.08, "RPBE": -0.22, "rev-vdW-DF2": 1.69, "HSE06": 0.94}, "methods_on_the_sign": "they disagree, though the two with dispersion agree", "bonds_cut": {"Ge–Br": 2, "Ge–Ge": 2}, "net_bonds_gained_by_the_rest": {"Ge–Ge": 1, "Ge–Br": 1}, "its_ligands": "It had 2 of its 4 ligands, and took 2 from other atoms.", "atoms_tried": 5, "largest_move_of_the_rest_Å": 2.69}], "from_the_starting_surface": [{"leaves_as": "Ge(g)", "its_unpaired_electrons_in_r²SCAN+rVV10": 2, "energy_eV": {"r²SCAN+rVV10": 5.17, "RPBE": 4.04, "rev-vdW-DF2": 4.58, "HSE06": 4.93}, "methods_on_the_sign": "they agree", "bonds_cut": {"Ge–Ge": 3}, "atoms_tried": 4, "largest_move_of_the_rest_Å": 0.74}]}, "the_modified_layer": {"about": "All in r²SCAN+rVV10, as means over each group. For the surface's own atoms, two numbers are the values before and after the modification. Bonds are judged by distance. A back bond joins two of the starting surface's atoms, other than H and terminal groups, and counts as broken once it's 25% longer or another atom has gone into it. ICOHP (more negative for a stronger covalent bond, and not a bond energy) and the bond order ICOBI come from our DFT code's own, still provisional projection, and compare only between bonds of the same elements. Bader's charges are left out where their basins are in doubt. Löwdin's depend on the projection, and show only trends.", "added_atoms": [{"atoms": "16 Br, bonded to 1 Ge", "height_over_those_Å": 1.25, "Bader_charge_e": -0.43, "Löwdin_charge_e": -0.14, "Br–Ge": {"length_Å": 2.329, "range_Å": [2.3, 2.36], "ICOHP_eV": -5.52, "ICOBI": 0.88}}], "lowest_and_highest_added_atom_over_the_starting_top_Å": [0.12, 3.75], "mean_distance_to_the_nearest_like_added_atom_Å": {"Br": 3.44}, "the_surface's_atoms": [{"atoms": "8 Ge, bonded to 1 Br of the added atoms", "rise_Å": -0.02, "Bader_charge_e": [0.0, 0.39], "change_of_Löwdin_charge_e": 0.18, "back_bonds_an_atom": {"before": 3.5, "kept": 2.5, "broken": 1.0, "new": {"Ge": 0.5}}, "kept_back_bonds": {"to": "Ge", "length_Å": [2.495, 2.471], "ICOHP_eV": [-4.83, -5.04], "ICOBI": [0.872, 0.836]}}, {"atoms": "4 lifted Ge, bonded to 2 Br of the added atoms", "rise_Å": 2.59, "Bader_charge_e": [0.07, 0.83], "change_of_Löwdin_charge_e": 0.36, "back_bonds_an_atom": {"before": 3.0, "kept": 1.0, "broken": 2.0, "new": {"Ge": 1.0}}, "kept_back_bonds": {"to": "Ge", "length_Å": [2.531, 2.529], "ICOHP_eV": [-4.65, -4.64], "ICOBI": [0.931, 0.762]}}], "broken_back_bonds_in_the_cell": 8}, "levels_eV": {"about": "The edges are the highest filled and lowest empty levels on the mesh, from the vacuum over the top face. The whole slab's are often states of its untreated back. They are a thin slab's, which may be surface states, and aren't the bulk's ionisation energy or electron affinity.", "edges": {"r²SCAN+rVV10": {"before": {"whole_slab": [-4.97, -4.65]}, "after": {"whole_slab": [-6.39, -5.11]}}, "HSE06": {"before": {"whole_slab": [-5.07, -4.41]}, "after": {"whole_slab": [-6.65, -4.96]}}}, "rise_of_the_vacuum_level_over_the_held_atoms'_potential": {"r²SCAN+rVV10": 1.27, "RPBE": 1.27, "rev-vdW-DF2": 1.29, "HSE06": 1.4}}, "other_structures": {"others_that_r²SCAN+rVV10_relaxed_to_within_0.01_to_0.2_eV_a_cell": 0}, "structure": {"about": "Relaxed in r²SCAN+rVV10, in Cartesian Å, and without its 48 deepest atoms.", "cell": [[11.313, 0.0, 0.0], [0.0, 11.313, 0.0], [0.0, 0.0, 29.0]], "added": ["Br 2.72 3.31 15.43", "Br 8.37 8.96 15.43", "Br 5.12 6.63 15.22", "Br 10.77 0.98 15.22", "Br 10.48 6.13 14.81", "Br 4.83 0.47 14.81", "Br 1.64 9.37 14.75", "Br 7.31 3.71 14.75", "Br 1.30 4.17 12.29", "Br 6.95 9.83 12.29", "Br 6.42 1.91 11.90", "Br 0.76 7.56 11.90", "Br 4.03 7.14 11.81", "Br 9.69 1.48 11.81", "Br 9.25 4.72 11.79", "Br 3.59 10.37 11.79"], "others": ["Ge 8.71 7.28 13.88", "Ge 3.05 1.62 13.88", "Ge 6.71 5.74 13.82", "Ge 1.05 0.08 13.82", "Ge 8.62 8.33 11.58", "Ge 2.97 2.67 11.58", "Ge 5.79 5.63 11.47", "Ge 0.13 11.29 11.47", "Ge 10.05 9.74 10.15", "Ge 4.40 4.08 10.15", "Ge 7.23 7.00 10.04", "Ge 1.57 1.34 10.04", "Ge 6.52 0.89 9.78", "Ge 0.86 6.55 9.78", "Ge 4.72 10.44 9.72", "Ge 10.38 4.78 9.72", "Ge 8.54 11.20 8.77", "Ge 2.88 5.54 8.77", "Ge 5.74 8.45 8.69", "Ge 0.08 2.79 8.69", "Ge 11.29 8.42 8.50", "Ge 5.64 2.77 8.50", "Ge 8.52 5.70 8.44", "Ge 2.87 0.04 8.44"]}, "run_times": ["r²SCAN+rVV10 relaxation of the starting surface in our DFT code, with other functionals' single points (72 atoms): 644 s on 16 vCPUs (AMD EPYC).", "r²SCAN+rVV10 relaxations of a gas in our DFT code, with other functionals' single points, 7 runs (1 to 5 atoms): 29 to 625 s each on 8 vCPUs (AMD EPYC).", "r²SCAN+rVV10 relaxations with the treatment undone, in our DFT code (72 atoms): 275 s on 16 vCPUs (Intel Xeon Platinum 8488C).", "r²SCAN+rVV10 relaxations of the surfaces that products leave behind, in our DFT code, with other functionals' single points, 2 runs (71 to 85 atoms): 2,861 to 5,015 s each on 16 vCPUs (AMD EPYC).", "HSE06 single points in our DFT code, from r²SCAN+rVV10's states, 2 runs (71 to 88 atoms): 124 to 132 s each on one H200.", "basin hopping on the learned potentials PET-MAD-XS and PET-MAD-S (1.6), 2 runs (88 atoms): 1,665 to 2,267 s each on 16 vCPUs (AMD EPYC).", "random changes to structures, with no calculation, 2 runs: 6 to 7 s each on 4 vCPUs (AMD EPYC).", "relaxations with a learned potential, and not DFT, 5 runs (88 atoms): 1 to 28 s each on one shared H100.", "r²SCAN+rVV10 relaxations of a coverage's candidates in our DFT code, with other functionals' single points (88 atoms): 2,576 s on 16 vCPUs (Intel Xeon)."]}